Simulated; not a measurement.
{"material": "amorphous Hf₅₃Ta₃₀Ti₁₇ oxide", "family": "amorphous high-κ oxides", "design": {"base": "Hf", "second": "Ta", "second_percent": 30, "third": "Ti", "third_percent": 17, "fourth": null, "fourth_percent": 0, "nitrogen": 0}, "nominal_atomic_percent": {"Hf": 16.83, "O": 68.25, "Ta": 9.52, "Ti": 5.4}, "method": "One cell of this glass, which learned potentials quenched from the melt and DFT then relaxed. One cell's values scatter about the glass's. Springs kept the hot anions from pairing. So fast a quench leaves more disorder than a real glass has, and the composition may really crystallise or unmix. VASP then calculated the cells in r²SCAN+rVV10 at one k-point, without spin. A cell counts as relaxed if no force is over 0.15 eV/Å. A learned potential proposes how the ions follow a strain or a field, and directions in which it slides are pinned. That can leave one cell's modulus a fifth too high. The moduli are Voigt's averages, an upper bound. Neighbours are counted within 1.32 times the cation's usual distance to its three nearest anions, and their means are over the cations. The mean bond length averages each kind of bond's median. The formation energy is from the elements' crystals and molecules, whose runs had their own cutoff and k-meshes, with no correction. The electrons' responses are plain r²SCAN's. The spectrum is of independent electrons on a finer mesh, with the empty bands raised by HSE06's shift. Tauc's line is fitted where α is 30,000 to 200,000 per cm, and no gap is given where it ends well below the cells' lowest transitions. The index is at 633 nm, from ε∞ in a finite field, with that spectrum's dispersion.", "check_against_measurements": {"summary": "Against measurements on dense films and bulk glasses of oxides and oxynitrides, this method's mean error, and its root-mean-square error in a change, were: density 1% low and 5% (45 cases); Young's modulus 18% low and 21% (29 cases); index 1% high and 3% (34 cases); dielectric constant κ 3% low and 37% (76 cases); Tauc gap 13% low and 23% (31 cases, and 1 with no value). Over amorphous materials of all sorts, they were 1% high and 2% for 50 bond lengths, and 1% high and 13% for 53 coordination numbers. No formation energy or thermal conductivity was compared.", "properties": {"density": {"bar": "met", "least_change_taken_as_resolved": "12%"}, "Young's modulus": {"bar": "missed, with an error in a change of 21% (23% among films), against a bar of 11% and 64% for predicting no change", "least_change_taken_as_resolved": "26%"}, "refractive index": {"bar": "missed, with an error in a change of 4.1% among films, against a bar of 3.5% and 19% for predicting no change", "least_change_taken_as_resolved": "7%"}, "dielectric constant κ": {"bar": "missed, with an error in a change of 37% (45% among films), against a bar of 15% and 90% for predicting no change", "least_change_taken_as_resolved": "57%"}, "Tauc gap": {"bar": "missed, with an error in a change of 23%, against a bar of 9% and 39% for predicting no change", "least_change_taken_as_resolved": "26%"}, "mean bond length": {"bar": "missed, with an error in a change of 2.7% among films, against a bar of 2% and 22% for predicting no change", "least_change_taken_as_resolved": "4%"}, "mean coordination number": {"bar": "missed, with an error in a change of 13% (15% among films), against a bar of 10% and 69% for predicting no change", "least_change_taken_as_resolved": "17%"}}}, "atoms_in_the_cell": {"Hf": 17, "O": 66, "Ta": 8, "Ti": 6}, "density_g_per_cm3": 7.933, "youngs_modulus_gpa": 109.753, "mean_coordination": 5.871, "mean_bond_length_angstrom": 2.038, "formation_energy_ev_per_atom": -3.444, "static_dielectric_constant": 18.175, "refractive_index": 2.12, "tauc_gap_ev": 4.532, "bulk_modulus_gpa": 109.497, "shear_modulus_gpa": 41.169, "electronic_dielectric_constant": 4.335, "hse06_gap_between_levels_at_gamma_ev": 4.639, "failures": [], "structure_from_the_learned_potential": {"cubic_cell_side_angstrom": 10.716, "positions_angstrom": {"Hf": [[1.38, 7.163, 6.513], [8.81, 7.516, 7.571], [7.495, 4.152, 0.35], [1.285, 4.174, 4.999], [5.135, 10.189, 3.484], [7.844, 1.854, 3.274], [9.851, 4.686, 2.715], [2.087, 3.695, 1.251], [1.622, 7.056, 3.017], [4.176, 5.011, 7.346], [10.607, 10.639, 3.503], [7.801, 10.641, 0.739], [3.232, 9.355, 8.231], [2.833, 1.895, 9.205], [6.993, 5.179, 5.169], [6.931, 7.608, 2.187], [0.252, 10.018, 9.233]], "O": [[0.073, 3.067, 1.295], [3.337, 0.222, 4.286], [10.358, 6.715, 2.363], [0.368, 8.606, 0.136], [10.028, 7.919, 6.027], [4.509, 1.598, 6.211], [2.522, 5.382, 6.219], [5.645, 3.885, 0.855], [6.572, 9.608, 2.064], [10.32, 3.386, 4.208], [9.026, 0.493, 2.356], [6.243, 5.605, 3.235], [0.193, 5.89, 7.665], [1.321, 4.799, 2.825], [4.963, 10.194, 7.973], [4.781, 1.665, 10.018], [0.109, 8.716, 3.607], [2.752, 2.913, 4.637], [2.518, 8.431, 1.849], [3.534, 6.096, 3.469], [0.397, 5.919, 10.703], [6.501, 1.39, 1.726], [0.83, 0.576, 5.172], [7.02, 10.241, 9.742], [10.003, 0.302, 7.564], [3.54, 3.315, 8.023], [7.297, 4.061, 9.053], [2.364, 7.991, 4.74], [6.305, 0.917, 4.363], [9.087, 0.996, 4.793], [5.834, 3.938, 6.553], [8.996, 3.094, 6.932], [3.452, 7.733, 6.968], [5.26, 5.881, 8.856], [2.679, 5.924, 8.929], [10.038, 3.8, 9.33], [5.303, 6.228, 5.751], [7.274, 8.631, 7.244], [4.149, 0.085, 1.737], [1.194, 0.219, 2.08], [5.426, 6.588, 0.957], [1.834, 3.661, 9.944], [8.833, 6.262, 9.258], [0.989, 2.711, 6.491], [1.247, 8.745, 7.885], [3.178, 5.46, 0.855], [8.367, 8.487, 0.925], [0.768, 1.428, 9.317], [3.975, 8.312, 9.843], [5.136, 8.092, 3.306], [2.773, 1.899, 0.664], [3.868, 3.428, 2.353], [8.774, 5.591, 4.184], [9.715, 0.265, 10.577], [0.599, 6.194, 4.762], [7.201, 3.234, 4.657], [8.04, 5.765, 6.801], [8.271, 3.504, 2.199], [7.173, 1.081, 7.189], [4.985, 9.308, 5.384], [8.276, 2.25, 10.658], [2.329, 10.293, 9.955], [8.322, 5.879, 1.109], [7.986, 7.992, 3.853], [9.427, 8.615, 9.129], [2.573, 0.556, 7.502]], "Ta": [[4.257, 7.666, 5.038], [6.213, 2.104, 6.005], [9.675, 7.366, 0.04], [4.121, 6.532, 10.131], [2.646, 1.296, 5.606], [4.673, 5.172, 2.24], [10.156, 2.196, 10.451], [10.074, 1.646, 6.323]], "Ti": [[9.614, 7.368, 4.244], [0.93, 5.137, 9.218], [2.492, 10.093, 1.162], [6.696, 10.169, 8.007], [8.683, 4.516, 8.139], [4.742, 1.909, 1.012]]}}, "structure_relaxed_by_dft": {"cubic_cell_side_angstrom": 10.683, "positions_angstrom": {"Hf": [[1.383, 7.148, 6.495], [8.78, 7.488, 7.564], [7.463, 4.124, 0.343], [1.274, 4.172, 4.993], [5.128, 10.161, 3.468], [7.814, 1.84, 3.267], [9.802, 4.676, 2.693], [2.062, 3.713, 1.24], [1.612, 7.038, 3.009], [4.192, 5.027, 7.322], [10.58, 10.62, 3.468], [7.763, 10.632, 0.721], [3.24, 9.323, 8.2], [2.828, 1.893, 9.162], [6.979, 5.162, 5.149], [6.907, 7.594, 2.187], [0.268, 9.984, 9.194]], "O": [[0.069, 3.05, 1.296], [3.33, 0.229, 4.259], [10.309, 6.707, 2.363], [0.416, 8.559, 0.129], [9.998, 7.896, 6.026], [4.506, 1.611, 6.197], [2.518, 5.37, 6.206], [5.603, 3.905, 0.821], [6.593, 9.6, 2.093], [10.286, 3.351, 4.185], [9.019, 0.519, 2.313], [6.229, 5.578, 3.228], [0.184, 5.854, 7.629], [1.312, 4.803, 2.817], [4.949, 10.184, 7.903], [4.766, 1.642, 9.969], [0.104, 8.698, 3.597], [2.751, 2.933, 4.615], [2.544, 8.379, 1.837], [3.518, 6.099, 3.486], [0.388, 5.852, 0.03], [6.457, 1.402, 1.733], [0.832, 0.604, 5.126], [6.929, 10.095, 9.748], [9.98, 0.281, 7.523], [3.538, 3.328, 7.992], [7.257, 4.002, 9.014], [2.337, 7.988, 4.736], [6.291, 0.919, 4.371], [9.048, 0.958, 4.769], [5.818, 3.937, 6.532], [8.955, 3.079, 6.893], [3.457, 7.695, 6.949], [5.255, 5.889, 8.84], [2.649, 5.96, 8.92], [9.966, 3.785, 9.336], [5.297, 6.217, 5.742], [7.236, 8.582, 7.209], [4.135, 0.073, 1.708], [1.208, 0.209, 2.042], [5.422, 6.587, 0.959], [1.824, 3.656, 9.891], [8.81, 6.223, 9.248], [0.992, 2.716, 6.485], [1.251, 8.712, 7.86], [3.156, 5.475, 0.862], [8.355, 8.468, 0.939], [0.758, 1.417, 9.284], [3.981, 8.341, 9.838], [5.111, 8.073, 3.265], [2.763, 1.919, 0.644], [3.847, 3.427, 2.35], [8.764, 5.558, 4.185], [9.67, 0.23, 10.518], [0.587, 6.183, 4.75], [7.205, 3.223, 4.658], [8.017, 5.744, 6.786], [8.232, 3.487, 2.176], [7.19, 1.066, 7.213], [4.981, 9.277, 5.35], [8.217, 2.186, 10.626], [2.33, 10.284, 9.901], [8.296, 5.85, 1.113], [7.927, 7.925, 3.887], [9.403, 8.582, 9.114], [2.562, 0.552, 7.471]], "Ta": [[4.236, 7.633, 5.005], [6.229, 2.092, 6.015], [9.652, 7.344, 0.056], [4.106, 6.551, 10.109], [2.661, 1.313, 5.585], [4.655, 5.169, 2.231], [10.11, 2.164, 10.423], [10.05, 1.629, 6.281]], "Ti": [[9.582, 7.349, 4.249], [0.922, 5.13, 9.193], [2.501, 10.034, 1.133], [6.679, 10.115, 7.995], [8.64, 4.481, 8.108], [4.703, 1.905, 1.001]]}}, "run_times": ["melt and quench on the learned potential PET-MAD-S 1.6 (with VASP's single points, to correct its pressure), 6 runs (97 to 104 atoms): 6,813 to 10,330 s each on 4 vCPUs (AMD EPYC, Intel Xeon).", "r²SCAN+rVV10 relaxation in VASP, 6 runs (97 to 104 atoms): 703 to 1,590 s each on 16 vCPUs (AMD EPYC).", "r²SCAN response to a field in VASP, 4 runs (97 to 104 atoms): 1,321 to 2,074 s each on 16 vCPUs (AMD EPYC, Intel Xeon).", "r²SCAN+rVV10 force constants in VASP, 4 runs (97 to 104 atoms): 611 to 1,271 s each on 16 vCPUs (AMD EPYC, Intel Xeon).", "r²SCAN+rVV10 elastic constants in VASP, 6 runs (97 to 104 atoms): 944 to 2,482 s each on 16 vCPUs (AMD EPYC, Intel Xeon).", "HSE06 levels in VASP, 4 runs (97 to 104 atoms): 312 to 400 s each on 16 vCPUs (AMD EPYC).", "r²SCAN optical spectrum in VASP, 4 runs (97 to 104 atoms): 595 to 2,404 s each on 16 vCPUs (AMD EPYC)."]}